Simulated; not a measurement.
{"material": "A free film of θ (C2/m) Al2O3 with (100) faces, 6 layers of cations thick, in a 2×1 cell, at its crystal's own lattice, with 1 × (H2O taken up) on each face of the cell", "series": ["A free film of θ (C2/m) Al2O3 with (100) faces, 6 layers of cations thick, in a 2×1 cell, at its crystal's own lattice, with n × (H2O taken up) on each face of the cell. What changes is the number n.", "A free film of θ (C2/m) Al2O3 with (100) faces, 6 layers of cations thick, in a 2×1 cell, at its crystal's own lattice, with both faces ended alike. What changes is the ending."], "method": "Plane-wave PAW DFT in VASP 6.6.1, with static nuclei and a 600 eV cutoff, on a neutral periodic film of Al24O38H4 with 14 Å of vacuum and a dipole correction. It was cut from the crystal's r²SCAN+rVV10 structure (indexed on a cell of 11.771, 2.904 and 5.610 Å at 90.0°, 104.0° and 90.0°), with a face of 5.807 × 5.610 Å at 90.0°. Energies are on a 2×2 k-mesh that is shifted off Γ. Levels are on a 2×2 one with Γ, which can miss a band's edge, and so are HSE06's energies, as differences from r²SCAN+rVV10's. One-shot HSE06 is HSE06's energy and levels on r²SCAN+rVV10's orbitals, without self-consistency. There is no vibrational energy, substrate or electrode. The learned potential PET-MAD, with an electrostatic term of ours, relaxed 620 arrangements of a face on 2 cuts of the crystal, with the inside held, and then 44 whole films. It also relaxed 3 starts made from the forms that like films take at another thickness or strain, in a smaller cell or in a like compound. With steps from PET-MAD, r²SCAN+rVV10 relaxed 1 structure. No larger cell was searched, and no other phase unless this film or a like one fell into it. Its cations were cut only as they can be in the face's smallest cell. Every atom was free, with no symmetry. The other functionals' values are single points on that structure and on its crystal's. By our own marks, a film keeps its phase if at most a twentieth of its middle layers' bonds break, as few are new, and as vectors they lie within 0.35 Å of the crystal's on average. A bond that moves by over 1.2 Å counts as broken.", "known_errors": ["r²SCAN+rVV10's adsorption energies of water, with no vibrations, against 10 heats measured on oxides' powders: 39% off on average (our mark is 25%), and 10 are too large in size; the changes between them are 59% off (mark 50%), and 26 of 33 go the right way. This missed our marks.", "r²SCAN+rVV10's adsorption energies of water and ammonia, with no vibrations, against 6 from thermal desorption off single faces of TiO2 and MgO: 24% off on average (our mark is 25%), and 5 are too large in size; the changes between them are 40% off (mark 50%), and 6 of 6 go the right way. This met our marks.", "r²SCAN+rVV10's surface energies with water, against 7 measured on powders: 62% off on average (our mark is 25%), and 0 are too large in size; the changes between them are 92% off (mark 50%), and 13 of 17 go the right way. This missed our marks.", "The crystals' ionisation energies in HSE06, one-shot or self-consistent, against 9 from photoemission on oxides and GaN: 7% off on average (our mark is 10%), and 3 are too large in size; the changes between them are 71% off (mark 50%), and 24 of 27 go the right way. This missed our marks.", "A search with twice the effort, from another seed, found a lower form, by over 0.02 J/m², in 3 of 34 films with an ending or moved ions that keep their phase. The largest gain was 0.09 J/m², or 8% of their mean surface energy.", "The records give the forms so found, but a film with no such start may have missed as much.", "With hydrogen on the faces, the levels depend on which of several nearly tied arrangements is lowest. In 33 of our first 94 watered films with several forms, those within 0.1 eV of each other differed by over 0.5 eV in the vacuum's step, and by up to 1.9 eV, or 30% of an ionisation energy.", "In PBEsol, Quantum ESPRESSO's energies for each area differ from VASP's by 1.1% on average, in 82 of our bare films.", "On average over the 27 of our bare Al2O3 films that had both, one-shot HSE06 differs from self-consistent HSE06 by 0.2% in the energy for each area, +0.06 eV (+0.8%) in the ionisation energy and -0.01 eV (-0.2%) in the gap."], "thickness_at_the_crystal's_density_nm": 1.71, "r²SCAN+rVV10_phase": "Of the 56 bonds that its middle has as cut, it has broken 0, and it has made 0 new. As vectors they lie 0.01 Å from the crystal's. The coordination there is 4.9. So it keeps its phase.", "energies": {"about": "The film's energy over that of its crystal and the gases, for the area of its two faces, so it's their mean. The cell takes up 2 H2O, as free molecules at 0 K.", "surface_energy_J_per_m2": {"r²SCAN+rVV10": 0.603, "r²SCAN": 0.455, "PBEsol": 0.391, "LDA": 0.438, "one-shot HSE06": 0.41, "spread_as_percent_of_the_main_value": 35}, "the_compound's_usual_phase": "α (corundum, R-3c)", "the_film's_energy_over_that_phase's_crystal_and_the_gases_meV_per_cation": {"r²SCAN+rVV10": 179.0, "r²SCAN": 131.8, "PBEsol": 160.9, "LDA": 202.1, "one-shot HSE06": 114.6}, "its_own_crystal's_part_of_that_meV_per_cation": {"r²SCAN+rVV10": 76.9, "r²SCAN": 54.6, "PBEsol": 94.7, "LDA": 127.8, "one-shot HSE06": 45.1}, "coverage": "3.07 × (H2O taken up) per nm²", "energy_of_the_change_from_the_bare_film_eV": {"for": "each (H2O taken up)", "r²SCAN+rVV10": -0.804, "r²SCAN": -0.694, "PBEsol": -0.691, "LDA": -0.965, "one-shot HSE06": -0.541, "methods_agree_on_the_sign": "yes"}}, "r²SCAN+rVV10_stress": {"about": "The film's stress beyond its crystal's, as the mean of its two faces. It's positive where a face would shrink, and x is along the cell's first axis.", "surface_stress_N_per_m": {"xx": 2.96, "yy": 2.1, "xy": 0.0}}, "levels_eV": {"the_top's_vacuum_over_the_bottom's": {"r²SCAN+rVV10": 0.01, "r²SCAN": 0.01, "PBEsol": 0.01, "LDA": 0.01}, "about_the_edges": "Against the vacuum beside each face. The film's own edges are its last filled and first empty levels, wherever in the film they lie. The crystal's edges are those of the bulk, placed by the mean potential at the middle layers' cations, so they leave out surface states and confinement.", "the_film's_own_edges": {"r²SCAN+rVV10": {"top": {"ionisation_energy": 5.85, "electron_affinity": 1.17}, "bottom": {"ionisation_energy": 5.84, "electron_affinity": 1.16}, "gap": 4.67}, "one-shot HSE06": {"top": {"ionisation_energy": 6.69, "electron_affinity": 1.11}, "bottom": {"ionisation_energy": 6.68, "electron_affinity": 1.1}, "gap": 5.58}}, "the_crystal's_edges": {"r²SCAN+rVV10": {"top": {"ionisation_energy": 5.77, "electron_affinity": 0.21}, "bottom": {"ionisation_energy": 5.76, "electron_affinity": 0.2}, "gap": 5.56}, "one-shot HSE06": {"top": {"ionisation_energy": 6.62, "electron_affinity": 0.05}, "bottom": {"ionisation_energy": 6.61, "electron_affinity": 0.04}, "gap": 6.57}}, "change_in_the_crystal's_ionisation_energy_from_the_bare_film_as_the_faces'_mean": {"r²SCAN+rVV10": -1.26, "one-shot HSE06": -1.27, "methods_agree_on_the_sign": "yes"}}, "r²SCAN+rVV10_structure": {"about": "Coordinations are Hoppe's effective ones, with their weighted bond lengths. An anion's charge is Bader's, with its hydrogens'. A face's anions are those down to 1.2 Å under its outer layer of cations.", "space_group_within_0.05_A": "P-1", "its_cut_leaves_two_like_faces": true, "the_crystal": {"coordination": 4.9, "bond_A": 1.85, "bader_charge_e": 2.5, "anions": ["8 O on 3 cations at 1.81 Å, -1.66 e", "4 O on 4 cations at 1.93 Å, -1.68 e"]}, "layers_of_cations_from_the_top": {"coordination": [4.7, 4.9, 4.9, 4.9, 4.9, 4.7], "bond_A": [1.851, 1.849, 1.851, 1.851, 1.849, 1.851], "bader_charge_e": [2.5, 2.51, 2.51, 2.51, 2.51, 2.5]}, "spacings_between_them_A": [2.842, 2.852, 2.843, 2.853, 2.842], "their_changes_from_the_crystal's_percent": [0.0, -0.6, 0.0, -0.5, 0.0], "each_face's_anions_and_any_foreign_ones_inside": {"top": ["4 O on 3 cations at 1.88 Å, -1.66 e", "1 OH2 on 1 cation at 2.06 Å, -0.01 e"], "bottom": ["4 O on 3 cations at 1.88 Å, -1.66 e", "1 OH2 on 1 cation at 2.06 Å, -0.01 e"]}, "cell_A": [[5.807, 0.0, 0.0], [0.0, 5.61, 0.0], [0.0, 0.0, 33.3]], "fractional_positions": {"H": "0.6189 0.6021 0.7899; 0.6198 0.3291 0.7896; 0.3800 0.6171 0.2104; 0.3811 0.3441 0.2101", "O": "0.5178 0.4653 0.7874; 0.7549 0.6898 0.7303; 0.7550 0.2466 0.7296; 0.2450 0.6891 0.7295; 0.2450 0.2475 0.7287; 0.5006 0.9639 0.6742; 0.9994 0.9638 0.6735; 0.5001 0.4730 0.6693; 0.9988 0.4735 0.6674; 0.2508 0.1898 0.6155; 0.7486 0.1898 0.6153; 0.2509 0.7415 0.6121; 0.7485 0.7417 0.6120; 0.9999 0.9505 0.5594; 0.4996 0.9501 0.5592; 0.9998 0.5005 0.5557; 0.4997 0.5000 0.5556; 0.7499 0.2148 0.5018; 0.2496 0.2148 0.5018; 0.7499 0.7319 0.4982; 0.2496 0.7319 0.4982; 0.4998 0.4467 0.4444; 0.9998 0.4462 0.4444; 0.5000 0.9966 0.4408; 0.9996 0.9961 0.4407; 0.2510 0.2050 0.3880; 0.7486 0.2051 0.3879; 0.2509 0.7568 0.3847; 0.7487 0.7569 0.3846; 0.0007 0.4731 0.3326; 0.4994 0.4735 0.3307; 0.0001 0.9828 0.3266; 0.4989 0.9826 0.3258; 0.7545 0.6990 0.2713; 0.7545 0.2573 0.2705; 0.2445 0.6998 0.2704; 0.2446 0.2566 0.2697; 0.4821 0.4810 0.2127", "Al": "0.4948 0.4687 0.7256; 0.0011 0.4690 0.7214; 0.7516 0.9671 0.7040; 0.2485 0.9671 0.7038; 0.2522 0.4672 0.6392; 0.7467 0.4672 0.6390; 0.4998 0.9804 0.6176; 0.9996 0.9816 0.6175; 0.2499 0.7113 0.5541; 0.7496 0.7113 0.5541; 0.9998 0.2233 0.5313; 0.4998 0.2229 0.5313; 0.4998 0.7239 0.4687; 0.9998 0.7233 0.4687; 0.2500 0.2354 0.4460; 0.7496 0.2354 0.4459; 0.9999 0.9650 0.3826; 0.4997 0.9662 0.3824; 0.2528 0.4794 0.3610; 0.7473 0.4795 0.3608; 0.7510 0.9793 0.2962; 0.2479 0.9793 0.2960; 0.9983 0.4774 0.2786; 0.5046 0.4778 0.2744"}}, "run_times": ["a crystal's r²SCAN+rVV10 relaxation in VASP, with steps from PET-MAD (10 atoms): 394 s on 16 vCPUs (Intel Xeon).", "a search of the faces with the learned potential PET-MAD, 6 runs (30 to 66 atoms): 176 to 583 s each on 16 vCPUs (AMD EPYC, Intel Xeon).", "a film's r²SCAN+rVV10 relaxation in VASP, with steps from PET-MAD (30 atoms): 309 s on 16 vCPUs (AMD EPYC).", "a film's r²SCAN+rVV10 relaxation in VASP, with steps from PET-MAD (66 atoms): 598 s on 32 vCPUs (AMD EPYC).", "relaxations with the learned potential PET-MAD, 3 runs (30 to 66 atoms): 26 to 37 s each on 8 vCPUs (AMD EPYC, Intel Xeon).", "a film's single points in VASP, in r²SCAN+rVV10, r²SCAN, PBEsol and the LDA, with Bader's charges by critic2 (66 atoms): 489 s on 32 vCPUs (Intel Xeon).", "a film's one-shot HSE06 single point in VASP, after one in r²SCAN+rVV10, 2 runs (30 to 66 atoms): 154 to 541 s each on 16 vCPUs (AMD EPYC, Intel Xeon).", "a crystal's single points in VASP, in r²SCAN+rVV10, r²SCAN, PBEsol and the LDA, with Bader's charges by critic2, 2 runs (10 to 20 atoms): 132 to 187 s each on 16 vCPUs (AMD EPYC).", "a crystal's one-shot HSE06 single point in VASP, after one in r²SCAN+rVV10 (20 atoms): 72 s on 16 vCPUs (Intel Xeon).", "a crystal's one-shot HSE06 single point in VASP, after one in r²SCAN+rVV10, 3 runs (10 atoms): 91 to 212 s each on 8 vCPUs (AMD EPYC).", "a crystal's r²SCAN+rVV10 relaxation in VASP, with steps from PET-MAD (10 atoms): 409 s on 8 vCPUs (AMD EPYC).", "a crystal's single points in VASP, in r²SCAN+rVV10, r²SCAN, PBEsol and the LDA, with Bader's charges by critic2, 2 runs (10 atoms): 132 to 185 s each on 8 vCPUs (AMD EPYC).", "a film's single points in VASP, in r²SCAN+rVV10, r²SCAN, PBEsol and the LDA, with Bader's charges by critic2 (30 atoms): 259 s on 16 vCPUs (AMD EPYC).", "a film's HSE06 single point in VASP, after one in r²SCAN+rVV10 (30 atoms): 613 s on 32 vCPUs (AMD EPYC).", "a crystal's HSE06 single point in VASP, after one in r²SCAN+rVV10 (10 atoms): 283 s on 16 vCPUs (AMD EPYC).", "a molecule's r²SCAN+rVV10 relaxation in VASP, and its single points in the other functionals (3 atoms): 457 s on 16 vCPUs (AMD EPYC)."]}